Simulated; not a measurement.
{"formula": "BaFeIrO6", "space_group": "P312", "property": "altermagnetism and spin splitting", "method": {"name": "r²SCAN+U (U = 2.5 eV on Fe)", "program": "dft", "known_error": "Its classing of a given order agreed with a second analysis for all 137 antiferromagnets in our tests, so it is as sure as the calculated order and structure."}, "notes": ["These values belong to the calculated collinear order, which may well not be the real one, and another order would have others.", "The values leave out spin–orbit coupling.", "The remaining notes are on the crystal's structure and ground state.", "The magnetic orders were compared without spin–orbit coupling, which is strong on Ir, and can change which is lowest.", "r²SCAN+U can choose the wrong magnetic order, or give one to a crystal that really has none."], "caution": "The crystal's structure or ground state is in some doubt; see the notes after the results.", "structure": {"cell": {"a": 5.245, "c": 5.638}, "sites": [["Ba", "1a", 0, 0, 0], ["Fe", "1d", "1/3", "2/3", 0.5], ["Ir", "1f", "2/3", "1/3", 0.5], ["O", "6l", 0.4005, 0.0134, 0.6927]], "relaxed_in": "r²SCAN+U (U = 2.5 eV on Fe)", "starting_structure": "a calculated one from the Alexandria database"}, "values": {"is_altermagnet": false, "largest_spin_moment_within_a_sphere_μB": 3.83}, "ground_state": {"method": "r²SCAN+U", "program": "dft", "energy_above_hull_meV_per_atom": 63, "magnetic_order": "antiferromagnetic", "kind_of_order_is_decided_in_this_method": false}, "notes_on_the_results": {"notes": ["In the calculated order, spins are opposed in all of the Fe–Ir pairs at 3.03 Å. The real crystal's pattern can be another.", "It isn't an altermagnet, since a translation takes one spin's atoms to the other's, which makes the two spins' bands the same at every k-point. None of the orders that were searched is one.", "The remaining notes are on the crystal's structure and ground state.", "The magnetic order is undecided, since the lowest states are too close to rank with confidence.", "A distortion to a lower symmetry strains the crystal by up to 2.0% and shifts atoms by up to 0.07 Å, which is averaged out in the structure that is given.", "The crystal comes out as a metal with its U, which suits insulators: a U favours moments, and an order of charges or orbitals that would open a gap can be missed."]}}